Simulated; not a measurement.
{"formula": "Cu2Fe3P6TeO24", "space_group": "P1", "property": "Bader charges", "method": {"name": "r²SCAN+U (U = 3 eV on Cu and 2.5 eV on Fe), with Bader's analysis of the density", "program": "our DFT code", "known_error": "In our tests on over 100 crystals, our DFT code's and VASP's mean charges of an element differed by 0.01 e in the median, and by about 0.3 e at most, in perchlorates, where our DFT code's match a calculation with all the electrons."}, "notes": ["Sites are numbered by element in the order of the structure's list, and are given only where an element's atoms differ by 0.05 e or more.", "A Bader charge is not an oxidation state: in a salt it's usually smaller, and in an alloy it also counts how the atoms share the space.", "Our own script averages the atoms' charges, and gives any maximum of the density on a bond between two like atoms of a non-metal or metalloid to those atoms.", "The values leave out spin–orbit coupling.", "The remaining notes are on the crystal's structure and ground state.", "In our tests on ten oxides and oxychlorides of divalent Cu, the gap in r²SCAN with a U missed measured ones by 0.4 eV on average, and was from 1.0 too narrow to 0.4 too wide.", "r²SCAN+U can choose the wrong magnetic order, or give one to a crystal that really has none.", "Where Cu is beyond divalent, the gap and the moments can be false: r²SCAN with a U gave both to LaCuO₃, whose films are paramagnetic metals (Wang et al., arXiv:2504.07369, 2025).", "With a U, an order of the d orbitals can distort a crystal far more than it really does."], "caution": "The crystal's structure or ground state is in some doubt; see the notes after the results.", "structure": {"cell": {"a": 8.414, "b": 8.51, "c": 8.73, "alpha": 90.64, "beta": 118.27, "gamma": 119.59}, "sites": [["Cu", "1a", 0, 0, 0], ["Cu", "1a", 0.0622, 0.7093, 0.3772], ["Fe", "1a", 0.4231, 0.8177, 0.7822], ["Fe", "1a", 0.4553, 0.3416, 0.3116], ["Fe", "1a", 0.8419, 0.5354, 0.9177], ["P", "1a", 0.3427, 0.923, 0.1081], ["P", "1a", 0.3523, 0.1462, 0.6015], ["P", "1a", 0.6289, 0.6466, 0.0995], ["P", "1a", 0.6551, 0.739, 0.617], ["P", "1a", 0.9211, 0.2244, 0.1116], ["P", "1a", 0.9247, 0.4354, 0.5898], ["Te", "1a", 0.844, 0.0493, 0.4177], ["O", "1a", 0.1309, 0.2318, 0.1783], ["O", "1a", 0.1312, 0.5865, 0.5992], ["O", "1a", 0.1498, 0.1603, 0.547], ["O", "1a", 0.1502, 0.7512, 0.0952], ["O", "1a", 0.289, 0.9494, 0.6236], ["O", "1a", 0.3079, 0.0872, 0.104], ["O", "1a", 0.3894, 0.8997, 0.9666], ["O", "1a", 0.39, 0.1619, 0.448], ["O", "1a", 0.4887, 0.5116, 0.1599], ["O", "1a", 0.4985, 0.652, 0.9104], ["O", "1a", 0.5149, 0.8015, 0.6126], ["O", "1a", 0.5297, 0.5408, 0.4949], ["O", "1a", 0.5393, 0.3115, 0.7783], ["O", "1a", 0.545, 0.9698, 0.3055], ["O", "1a", 0.7344, 0.3898, 0.4014], ["O", "1a", 0.7559, 0.0385, 0.9479], ["O", "1a", 0.7868, 0.8619, 0.2407], ["O", "1a", 0.8047, 0.6193, 0.118], ["O", "1a", 0.8205, 0.7588, 0.8154], ["O", "1a", 0.8209, 0.888, 0.5673], ["O", "1a", 0.8738, 0.2117, 0.2666], ["O", "1a", 0.9153, 0.4891, 0.7481], ["O", "1a", 0.9225, 0.2461, 0.6021], ["O", "1a", 0.9382, 0.3983, 0.0718]], "relaxed_in": "r²SCAN+U (U = 3 eV on Cu and 2.5 eV on Fe)", "starting_structure": "a calculated one from the Materials Project"}, "values": {"mean_charges_e": {"Cu": 1.02, "Fe": 2.09, "P": 3.89, "Te": 3.61, "O": -1.47}, "charges_of_unlike_sites_e": {"Cu1": 1.25, "Cu2": 0.79, "O1": -1.45, "O2": -1.48, "O3": -1.41, "O4": -1.5, "O5": -1.5, "O6": -1.45, "O7": -1.52, "O8": -1.5, "O9": -1.51, "O10": -1.5, "O11": -1.5, "O12": -1.51, "O13": -1.49, "O14": -1.4, "O15": -1.49, "O16": -1.47, "O17": -1.43, "O18": -1.47, "O19": -1.46, "O20": -1.41, "O21": -1.42, "O22": -1.5, "O23": -1.38, "O24": -1.49}, "mean_basin_volumes_Å3": {"Cu": 14.2, "Fe": 7.5, "P": 2.8, "Te": 8.2, "O": 15.3}}, "ground_state": {"method": "r²SCAN+U", "program": "our DFT code", "energy_above_hull_meV_per_atom": 60, "magnetic_order": "ferrimagnetic"}, "notes_on_the_results": {"notes": ["The basins leave out 2% of the cell, where the density is under 0.001 electrons per bohr³.", "The remaining notes are on the crystal's structure and ground state.", "The crystal's relaxation moved far from the starting structure.", "The crystal's relaxation began in space group R3 with 36 atoms in the primitive cell, and didn't keep that symmetry.", "The ground state's band edges weren't searched for again with spin–orbit coupling, so its gap with that may be too wide."]}, "run_times": {"this_property": ["Our DFT code, r²SCAN+U single point with Bader charges (36 atoms, 90 k-points, spin-polarised): 3.2 min on 16 vCPUs (AMD EPYC)."]}}